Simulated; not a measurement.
{"formula": "AgV3O8", "space_group": "P-3m1", "property": "Bader charges", "method": {"name": "r²SCAN, with Bader's analysis of the density", "program": "our DFT code", "known_error": "In our tests on over 100 crystals, our DFT code's and VASP's mean charges of an element differed by 0.01 e in the median, and by about 0.3 e at most, in perchlorates, where our DFT code's match a calculation with all the electrons."}, "notes": ["Sites are numbered by element in the order of the structure's list, and are given only where an element's atoms differ by 0.05 e or more.", "A Bader charge is not an oxidation state: in a salt it's usually smaller, and in an alloy it also counts how the atoms share the space.", "Our own script averages the atoms' charges, and gives any maximum of the density on a bond between two like atoms of a non-metal or metalloid to those atoms.", "The remaining notes are on the crystal's structure and ground state.", "r²SCAN puts Cu's and Ag's filled d levels too high, so such a compound's gap is typically 0.8 to 1.5 eV too narrow, and can close."], "caution": "The crystal's structure or ground state is in some doubt; see the notes after the results.", "values": {"mean_charges_e": {"Ag": 0.82, "V": 2.33, "O": -0.98}, "charges_of_unlike_sites_e": {"V1": 2.44, "V2": 2.28, "O1": -0.84, "O2": -1.02}, "mean_basin_volumes_Å3": {"Ag": 18.0, "V": 7.1, "O": 15.2}}, "structure": {"cell": {"a": 5.457, "c": 6.312}, "sites": [["Ag", "1a", 0, 0, 0], ["V", "1b", 0, 0, 0.5], ["V", "2d", "1/3", "2/3", 0.2367], ["O", "2d", "1/3", "2/3", 0.9819], ["O", "6i", 0.1581, 0.8419, 0.326]], "relaxed_in": "r²SCAN", "starting_structure": "a calculated one from the Alexandria database"}, "ground_state": {"method": "r²SCAN", "program": "our DFT code", "energy_above_hull_meV_per_atom": 102, "magnetic_order": "none"}, "notes_on_the_results": {"notes": ["The remaining notes are on the crystal's structure and ground state.", "The crystal lies 102 meV per atom above another structure of this formula, one from Alexandria in space group P2_1/m."]}, "run_times": {"this_property": ["Our DFT code, r²SCAN single point with Bader charges (12 atoms, 288 k-points): 15 s on 4 vCPUs (AMD EPYC)."]}}